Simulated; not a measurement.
{"formula": "ZnCr(BO3)2", "space_group": "R-3", "property": "effective masses", "method": {"name": "r²SCAN+U without spin–orbit coupling or phonons, as the bare bands' conductivity masses, averaged over each edge's carriers at 300 K", "program": "The DFT code and BoltzTraP2 26.3.1"}, "notes": ["A carrier's mass is the harmonic mean over directions.", "The distance to the next band is the least at one k-point, among the states within 0.1 eV of the edge.", "A density-of-states mass is that of one band with both spins which would hold as many carriers.", "The moments are held in their order, which a real crystal may have lost at 300 K. Another order, even of nearly the same energy, can halve or double a heavy mass.", "These masses can depend strongly on the U, and with the same U two codes differed by a quarter in one of our tests. Real carriers in such a crystal may hop as small polarons, which are left out.", "Coordinates of k are in the reciprocal axes of the conventional cell.", "The remaining notes are on the crystal's structure and ground state.", "r²SCAN+U can choose the wrong magnetic order, or give one to a crystal that really has none."], "caution": "Some of these results are doubtful; see the notes after them.", "structure": {"cell": {"a": 4.609, "c": 14.351}, "sites": [["Zn", "3a", 0, 0, 0], ["Cr", "3b", 0, 0, 0.5], ["B", "6c", 0, 0, 0.2445], ["O", "18f", 0.0199, 0.3081, 0.2452]], "relaxed_in": "r²SCAN+U (U = 1 eV on Cr)", "starting_structure": "a calculated one from the Open Quantum Materials Database"}, "values": {"electron_mass_mₑ": 1.6, "electron_masses_by_direction_mₑ": {"in the ab plane": 1.2, "along c": 4.5}, "electron_density_of_states_mass_mₑ": 1.0, "effective_density_of_conduction_states_at_300_K_per_cm3": 2.7e+19, "conduction_bottom_at": "Γ", "distance_to_the_next_conduction_band_of_its_spin_eV": 3.4, "distance_to_the_conduction_bottom_of_the_other_spin_eV": 2.25, "hole_mass_mₑ": 3.4, "hole_masses_by_direction_mₑ": {"in the ab plane": 3.0, "along c": 4.5}, "hole_density_of_states_mass_mₑ": 6.4, "effective_density_of_valence_states_at_300_K_per_cm3": 4.1e+20, "valence_top_at": "near k = (0.28, 0.35, 0)", "distance_to_the_next_valence_band_of_its_spin_eV": 0.08, "distance_to_the_valence_top_of_the_other_spin_eV": 0.38}, "ground_state": {"method": "r²SCAN+U", "program": "dft", "energy_above_hull_meV_per_atom": 71, "magnetic_order": "ferromagnetic"}, "notes_on_the_results": {"notes": ["The gap of these bands, 0.20 eV, is well under HSE06's, 1.79, but HSE06 can overstate the gaps of such compounds, so either may be the nearer.", "The real crystal may be a metal, without these band edges.", "The remaining notes are on the crystal's structure and ground state.", "In our tests on oxides of tetravalent or pentavalent Cr, so narrow a gap in r²SCAN with a U was typically a quarter of HSE06's. So it may be several times too narrow, though the only one that we could set against measurement was too wide."], "on_the_method": {"known_error": "We have no test on magnets or on bands as narrow as its holes', whose masses depend strongly on the functional and the U, and whose real carriers often hop as small polarons."}}, "run_times": {"this_property": ["r²SCAN+U single point with band energies, 6 runs (10 atoms, 8×8×8 k-mesh, spin-polarised): from 8 s (bands at 1 k-point) to 14 s (bands at 320 k-points) on 16 vCPUs (AMD EPYC), summing to 66 s.", "BoltzTraP2, band interpolation and Boltzmann transport (10 atoms, 4 bands, 631 irreducible k-points): 13 s on 4 vCPUs (AMD EPYC).", "Together these used 18 vCPU-minutes."]}}